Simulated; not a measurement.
{"film": "amorphous ZnSnO₃", "gas": "Ar", "method": "Plane-wave PAW DFT in VASP 6.6.1, at Γ, in fixed periodic cells with one neutral molecule or atom of the gas. The learned potential PET-MAD-S 1.6, with D3, proposed the sites and paths, and chose the optimiser's steps. Any structure here was then relaxed on r²SCAN+rVV10's own forces, with a cutoff of 400 eV and VASP's standard PAW datasets for most non-metals. Those settings also gave the vibrations, and leave multiple bonds such as N₂'s about 1% too long. Energies are single points at those structures, with more accurate datasets and a cutoff of 600 eV, in r²SCAN+rVV10, rev-vdW-DF2, PBE0-D3(BJ) and r²SCAN. The last lacks long-range dispersion, and any of them may prefer another site or path than the first's. Spin is assumed to be absent. Energies have no zero-point or thermal term, unless they say so.", "cells": "The film is modelled by 6 periodic cells, with no surface, which were chosen from 8 for a low energy and a wide gap. First the learned potential PET-MAD-S 1.6 quenched them from the melt at a median of about 60 K/ps, with springs to keep hot anions from pairing. r²SCAN, in an earlier build of our DFT code, then aged each by keeping whichever of over 100 local disturbances lowered it, and r²SCAN+rVV10 relaxed it to zero stress. This case tried 5 of them, with their atoms relaxed again in VASP.", "check_against_measurements": "This case has no verdict of its own. r²SCAN+rVV10's medians, with zero-point energy, were compared with measurements by marks that were set beforehand. For He, Ne, H₂, O₂, Ar and N₂ in plain, melt-quenched amorphous SiO₂ they're 0.07 eV from silica glass's heats of solution on average, and five bind too strongly. That passes the mark of 0.1 eV, but is 64% of their mean size, so it shows little more than that they're small. SiO₂ of ordinary density that was built by bond switching does the same.", "known_errors": "These are in r²SCAN+rVV10, with percentages of the values' mean size. A case's cells scatter by 0.12 eV (33%) on average, as a standard deviation, so a median of five is itself rough. In cells of 22 films, nearly all of light elements, eight k-points, relaxing at the final settings, or single points in a second code (our DFT code) each moved the value by at most 0.006 eV (under 2%) on average, as did eight copies of the cell with one molecule, in the learned potential. A harder search from another seed found a site more than 0.05 eV lower in 1 of 30 cells, by 0.38 eV (57% of that one).", "film_alone": {"atoms_in_a_cell": {"O": 63, "Sn": 21, "Zn": 21}, "density_g_per_cm3": 6.34, "median_gap_at_Γ_eV": {"r²SCAN+rVV10": 1.23, "rev-vdW-DF2": 0.78, "PBE0-D3(BJ)": 3.14, "r²SCAN": 1.27}}, "definitions": "A cell's energy of solution is that of moving one molecule or atom from the vacuum to the lowest site found in that cell, and is negative where it binds. The gas has to stay whole, with no new covalent bond, though it may bind to a metal's ion, and H₂O, NH₃, HF and H₂ to any cation. The potential relaxed it from dozens of starts in each cell, and r²SCAN+rVV10 from the lowest few of those. A real film also has rare sites that cells so small lack, which could hold the first of a gas more tightly. The gas's vibrations are harmonic, with the film held. One whose force constant is negative or under 0.05 eV/Å² is listed as soft, and is raised to that wherever it's used. The film's strain energy is that of its atoms as they stand, with the gas taken away, minus the relaxed film's. Two of the film's atoms count as bonded up to 0.33 Å beyond their covalent radii's sum, but not a metal to a metal, Si or Ge, nor two cations that only share an edge. A bond is listed as broken or made only if their distance also changes by more than 0.5 Å.", "cells_with_a_value": 3, "doubts": ["Some of these results are doubtful; see the notes after them."], "median_energy_of_solution_eV": {"r²SCAN+rVV10": 1.44, "rev-vdW-DF2": 1.65, "PBE0-D3(BJ)": 1.53, "r²SCAN": 1.79}, "methods_with_dispersion_agree": {"on_the_sign": true, "spread_eV": 0.21, "as_a_percent_of_r²SCAN+rVV10's": 15}, "r²SCAN+rVV10's_median_with_the_gas's_zero-point_energy_eV": 1.48, "by_cell": {"cell 2": {"energy_above_the_free_gas_eV": {"r²SCAN+rVV10": 1.44, "rev-vdW-DF2": 1.65, "PBE0-D3(BJ)": 1.53, "r²SCAN": 1.79}, "r²SCAN+rVV10": {"zero-point_energy_above_the_free_gas's_eV": 0.04, "gas's_wavenumbers_per_cm": [170, 200, 250], "nearest_contacts_Å": "Ar···O 2.63, Ar···O 2.70, Ar···O 2.75, Ar···O 2.76, Ar···O 2.78, Ar···O 2.82", "gas's_Bader_charge": -0.04, "from_its_centre_to_the_untouched_film's_nearest_atom_Å": 2.41, "film's_largest_move_Å": "O 0.26", "film's_strain_energy_eV": 0.36, "film's_bonds_changed": "none", "film's_atoms_within_4_Å_of_that_centre": "O -0.11 2.63 0.06; O 2.53 0.87 -0.37; O -2.37 0.58 -1.28; O 1.06 -1.63 1.96; O -1.36 -2.43 -0.11; O -2.19 -0.55 1.69; Zn -0.80 -2.04 1.82; Zn 0.00 -2.41 -1.56; O 0.92 1.29 2.48; O 1.94 -1.96 -1.14; Zn -1.03 0.45 -2.78; O 0.85 1.35 -2.56; Sn 2.20 -0.10 -2.15; Sn -2.89 -1.07 -0.18; Sn 1.73 2.39 0.99; O 0.29 -1.01 -2.98; Sn 2.48 -2.53 0.84; Sn 0.48 3.14 -1.79; Sn 1.49 -0.30 3.57; Zn -1.60 3.55 0.88"}}, "cell 3": {"energy_above_the_free_gas_eV": {"r²SCAN+rVV10": 1.89, "rev-vdW-DF2": 2.23, "PBE0-D3(BJ)": 1.93, "r²SCAN": 2.22}, "r²SCAN+rVV10": {"zero-point_energy_above_the_free_gas's_eV": 0.03, "gas's_wavenumbers_per_cm": [120, 160, 240], "nearest_contacts_Å": "Ar···O 2.52, Ar···O 2.65, Ar···O 2.75, Ar···Zn 2.83, Ar···O 2.84, Ar···Zn 2.87", "gas's_Bader_charge": -0.02, "from_its_centre_to_the_untouched_film's_nearest_atom_Å": 1.63, "film's_largest_move_Å": "Zn 1.54", "film's_strain_energy_eV": 1.21, "film's_bonds_changed": {"broken": {"Zn–O": 4}, "made": {"Zn–O": 4, "Sn–O": 1}}, "film's_atoms_within_4_Å_of_that_centre": "O -1.07 0.79 2.14; O 2.21 -1.47 -0.10; O 0.46 0.70 -2.62; Zn 2.29 0.48 -1.59; O -0.66 -2.25 -1.61; Zn 1.04 2.60 0.66; O -2.23 1.77 -0.60; Zn -2.24 -1.85 -0.47; Zn 1.65 -2.04 1.75; O 2.06 2.24 -0.91; O -2.15 -1.91 1.39; Sn -1.44 1.64 -2.50; Sn 1.18 -2.90 -1.15; Sn -2.25 2.30 1.39; O 1.69 -0.60 3.06; O 1.85 2.08 2.26; O -0.63 3.37 1.07; Zn -0.10 -1.08 -3.43; O 0.63 -3.49 0.80; Sn -2.57 -0.43 2.65; O -1.93 -0.24 -3.24; Zn 0.07 0.62 3.75; O -3.71 -0.71 -1.11; O 1.86 -1.96 -2.90"}}, "cell 4": {"energy_above_the_free_gas_eV": {"r²SCAN+rVV10": 1.06, "rev-vdW-DF2": 1.22, "PBE0-D3(BJ)": 1.25, "r²SCAN": 1.4}, "r²SCAN+rVV10": {"zero-point_energy_above_the_free_gas's_eV": 0.03, "gas's_wavenumbers_per_cm": [140, 170, 210], "nearest_contacts_Å": "Ar···Zn 2.47, Ar···O 2.67, Ar···O 2.71, Ar···O 2.80, Ar···O 2.92, Ar···Zn 3.01", "gas's_Bader_charge": 0.0, "from_its_centre_to_the_untouched_film's_nearest_atom_Å": 1.51, "film's_largest_move_Å": "O 1.63", "film's_strain_energy_eV": 0.63, "film's_bonds_changed": {"broken": {"Zn–O": 4}, "made": {"Zn–O": 2, "Sn–O": 2}}, "film's_atoms_within_4_Å_of_that_centre": "Zn -1.65 -1.84 0.01; O 2.28 -0.56 1.27; O 2.02 0.14 -1.80; O -1.52 2.26 0.65; O -1.71 -1.51 1.82; Zn -0.58 2.81 -0.91; Zn 1.17 0.15 2.79; O -0.81 1.65 -2.41; O -2.49 -0.99 -1.43; O 1.52 2.02 1.77; Sn 0.51 0.39 -3.15; O -0.60 0.95 3.31; O -0.34 -1.35 -3.21; Sn -0.40 2.73 2.25; O 1.61 2.93 -1.33; O -0.91 -3.44 -0.72; O 2.00 -2.71 -1.71; Zn 0.19 -2.97 -2.33"}}}, "notes_on_the_results": {"doubts": ["There is no value in cells 1 and 5. The film's own relaxation didn't converge.", "In cell 2, 1 of r²SCAN+rVV10's relaxations to a site didn't converge, so a lower site may have been missed.", "At cell 3's lowest site, the film's relaxation with the gas taken out failed, so that energy may include a settling of the film's own.", "In cell 3, 2 of r²SCAN+rVV10's relaxations to a site didn't converge, so a lower site may have been missed.", "At cell 4's lowest site, the film's relaxation with the gas taken out failed, so that energy may include a settling of the film's own.", "In cell 4, 1 of r²SCAN+rVV10's relaxations to a site didn't converge, so a lower site may have been missed."]}, "run_times": ["r²SCAN+rVV10 relaxation and vibrations of the free gas, in VASP (1 atoms): 98 s on 16 vCPUs (Intel Xeon).", "single points in r²SCAN+rVV10, then rev-vdW-DF2, then r²SCAN, then PBE0-D3(BJ), in VASP, 10 runs (1 to 106 atoms): 177 to 11,846 s each on 16 vCPUs (AMD EPYC, Intel Xeon).", "a relaxation of the film alone, in VASP, with no result, 6 runs: 2,384 to 6,574 s each on 16 vCPUs (AMD EPYC, Intel Xeon).", "r²SCAN+rVV10 relaxation of the film alone, in VASP, 4 runs (105 atoms): 911 to 4,703 s each on 16 vCPUs (AMD EPYC, Intel Xeon).", "the search for sites and paths with the learned potential PET-MAD-S 1.6, 3 runs (106 atoms): 7,423 to 11,795 s each on 16 vCPUs (AMD EPYC, Intel Xeon).", "r²SCAN+rVV10 relaxation of the gas at a site, in VASP, 7 runs (106 atoms): 837 to 13,135 s each on 16 vCPUs (AMD EPYC, Intel Xeon).", "r²SCAN+rVV10 search for the saddle at a top, in VASP, 27 runs (106 atoms): 1,054 to 22,990 s each on 16 vCPUs (AMD EPYC, Intel Xeon).", "a second search for a saddle, in VASP, with no result as it passed its time limit: 28,804 s on 16 vCPUs (Intel Xeon).", "r²SCAN+rVV10 second search for a saddle, with the electrons converged to 1e-7 eV, in VASP (106 atoms): 3,317 s on 16 vCPUs (AMD EPYC).", "r²SCAN+rVV10 relaxations from both sides of the highest top, in VASP, 3 runs (106 atoms): 9,341 to 23,700 s each on 16 vCPUs (AMD EPYC, Intel Xeon).", "single points in r²SCAN+rVV10, in VASP, 6 runs (105 atoms): 585 to 2,537 s each on 16 vCPUs (AMD EPYC, Intel Xeon).", "r²SCAN+rVV10 vibrations of the gas in the held film, in VASP, 6 runs (106 atoms): 1,395 to 3,060 s each on 16 vCPUs (AMD EPYC, Intel Xeon).", "a search for the saddle at a top, in VASP, with no result as it passed its time limit: 28,804 s on 16 vCPUs (Intel Xeon).", "r²SCAN+rVV10 search for the saddle at a top, in VASP (106 atoms): 21,566 s on 32 vCPUs (Intel Xeon)."]}